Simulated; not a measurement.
{"formula": "CsNpO4", "space_group": "P2_1/c", "property": "relaxed structure and formation energy", "method": {"name": "r²SCAN", "program": "dft", "known_error": "On compounds of Pa to Cm in our tests, with or without rVV10, it missed over 50 measured formation enthalpies by 0.07 to 0.08 eV per atom and 147 volumes by 2.2% on average."}, "notes": ["A learned potential took the relaxation's first steps, and DFT finished it. No distortion of lower symmetry was looked for, except any that an order of spins or orbitals brings, so the crystal may be unstable against one.", "The values with spin–orbit coupling rest on a further run, with no atom moved. All the others leave it out. With Pa to Cm we haven't tested the coupling's effect on the formation energy against measurement, and it can differ much between functionals and between programs.", "The hull is built from a list of measured and predicted phases of these elements, in the same method. Most of those were relaxed by a learned potential and then loosely by DFT, which in a few left the potential's cell as it was.", "In our tests the cohesive energies of Th to Cm missed by up to 1 eV per atom.", "A label such as Np1 counts that element's sites, in the structure's order.", "The formation energy is relative to bcc Cs, α-Np and O₂ molecules.", "Neptunium has no stable isotope, so this crystal is radioactive.", "Where empty 5f levels set the gap, that in r²SCAN can be far narrower than a hybrid functional's, and we haven't tested it against measurement.", "With spin–orbit coupling a gap in r²SCAN is usually too narrow, so it needn't be nearer the real one than the gap without."], "values": {"formation_energy_eV_per_atom": -2.639, "energy_above_hull_meV_per_atom": 0, "cohesive_energy_eV_per_atom": 5.37, "band_gap_eV": 1.49, "gap_is_direct": false, "least_direct_gap_eV": 1.51, "density_g_per_cm3": 6.42, "volume_Å3_per_atom": 18.71, "magnetic_order": "none", "formation_energy_with_spin_orbit_eV_per_atom": -2.685, "band_gap_with_spin_orbit_eV": 1.0, "least_direct_gap_with_spin_orbit_eV": 1.03, "dimensions_of_bonding": 3, "is_polar": false, "nearest_neighbours_Å": {"Np–O": 1.82, "Cs–O": 3.03}, "neighbours": {"Cs": "10 O at 3.03 to 3.62 Å [2 more O at 3.89 to 3.95 Å]", "Np1 and Np2": "6 O (4 at 1.82 to 1.97 and 2 at 2.32 to 2.33 Å) [NpO₆ octahedron, uneven bonds]", "O1 and O2": "2 Np (1 at 1.96 to 1.97 and 1 at 2.32 to 2.33 Å) (149 to 155° apart) and 2 Cs at 3.23 to 3.62 Å", "O3 and O4": "1 Np at 1.82 to 1.83 Å and 3 Cs at 3.03 to 3.28 Å"}, "lowest_mixture_of_other_formulas": [{"formula": "Cs2Np2O7", "space_group": "Pbam", "share_of_atoms": 0.917, "formation_energy_eV_per_atom": -2.848, "structure_is_by_analogy": true}, {"formula": "O2", "space_group": "C2/m", "share_of_atoms": 0.083, "formation_energy_eV_per_atom": -0.028, "structure_is_from": "the Materials Project"}], "energy_above_that_mixture_meV_per_atom": -26}, "structure": {"cell": {"a": 6.479, "b": 8.29, "c": 8.361, "beta": 91.09}, "sites": [["Cs", "4e", 0.4798, 0.2161, 0.2463], ["Np", "2a", 0, 0, 0], ["Np", "2c", 0, 0, 0.5], ["O", "4e", 0.0698, 0.5135, 0.2293], ["O", "4e", 0.0877, 0.2273, 0.0028], ["O", "4e", 0.2671, 0.5588, 0.5418], ["O", "4e", 0.2683, 0.5456, 0.955]], "relaxed_in": "r²SCAN", "before_relaxation": {"source": "a guess, made by putting other elements into another crystal's structure, and relaxing or resizing it with learned potentials", "space_group": "P2_1/c", "cell": {"a": 6.598, "b": 8.269, "c": 8.332, "beta": 90.74}, "sites": [["Cs", "4e", 0.4746, 0.2236, 0.2435], ["Np", "2a", 0, 0, 0], ["Np", "2c", 0, 0, 0.5], ["O", "4e", 0.0709, 0.5141, 0.23], ["O", "4e", 0.0876, 0.2281, 0.0048], ["O", "4e", 0.2634, 0.5635, 0.5403], ["O", "4e", 0.2657, 0.5415, 0.95]]}}, "notes_on_the_results": {"notes": ["Through its 6 O, each Np shares corners with 4 Np (Np–O–Np 149 to 155°). That count leaves out Cs.", "Another structure of this formula, one from Alexandria in space group P4/mmm, lies 26 meV per atom above the crystal.", "The relaxed crystal is itself among the listed phases, one built by analogy with a form of BaNpO₄.", "No moments survive from a start with parallel spins.", "The band gap is indirect, from Γ to the zone-boundary point k = (0.5, 0, 0). The least direct gap lies at Γ. Here k is in the reciprocal axes of the conventional cell."]}, "run_times": {"relaxation_and_ground_state": ["The learned potential PET-OMat, first guess at the structure, which DFT may not use (24 atoms): 12 s on 4 vCPUs (AMD EPYC).", "r²SCAN single point, 3 runs (24 atoms): from 29 s to 97 s (both of those: 24 k-points, spin-polarised) on 16 vCPUs (Intel Xeon), summing to 2.7 min.", "r²SCAN single point (24 atoms, 16 k-points): 47 s on 4 vCPUs (Intel Xeon).", "r²SCAN relaxation (24 atoms, 24 k-points, 7 steps): 94 s on 16 vCPUs (Intel Xeon).", "r²SCAN single point with band energies, 2 runs (24 atoms, 24 k-points): 26 s (bands at 74 k-points) and 29 s (bands at 20 k-points) on 16 vCPUs (Intel Xeon).", "r²SCAN+SOC single point with band energies, 2 runs (24 atoms, 16 k-points): 4.1 min (bands at 13 k-points) and 25 min (with a search for the band edges over many further k-points) on 16 vCPUs (Intel Xeon).", "Together these used 9.2 vCPU-hours."]}}